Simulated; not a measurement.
{"formula": "ReO3F", "space_group": "P2/c", "property": "band gap", "method": {"name": "HSE06, without phonons or spin–orbit coupling, but for the values that name the coupling", "program": "dft"}, "notes": ["HSE06's band edges were sought on its k-mesh, at points where the ground state's bands lie at or near their edges, and where its own levels pointed to a narrower gap. So a place that symmetry doesn't fix is usually taken from those bands, and is only rough.", "The change that spin–orbit coupling makes to the gap is from HSE06 made self-consistent with it.", "Coordinates of k are in the reciprocal axes of the conventional cell."], "values": {"band_gap_eV": 4.53, "gap_type": "indirect", "valence_top_at": "near k = (0, 0.17, 0)", "conduction_bottom_at": "zone-boundary point k = (0.5, 0, 0)", "least_direct_gap_eV": 4.57, "least_direct_gap_at": "zone-boundary point k = (0.5, 0, 0)", "band_gap_with_spin_orbit_eV": 4.48, "least_direct_gap_with_spin_orbit_eV": 4.53}, "structure": {"cell": {"a": 6.741, "b": 5.906, "c": 10.182, "beta": 90.05}, "sites": [["Re", "2e", 0, 0.0553, 0.25], ["Re", "4g", 0.3344, 0.2834, 0.8644], ["O", "2f", 0.5, 0.5507, 0.25], ["O", "4g", 0.1494, 0.2298, 0.1652], ["O", "4g", 0.1655, 0.032, 0.8908], ["O", "4g", 0.1881, 0.4993, 0.9107], ["O", "4g", 0.485, 0.2412, 0.9937], ["F", "2f", 0.5, 0.9553, 0.25], ["F", "4g", 0.1669, 0.234, 0.6877]], "relaxed_in": "r²SCAN+rVV10", "starting_structure": "a calculated one from the Materials Project"}, "ground_state": {"method": "r²SCAN+rVV10", "program": "dft", "energy_above_hull_meV_per_atom": 0, "band_gap_eV": 3.44, "band_gap_with_spin_orbit_eV": 3.39, "magnetic_order": "none"}, "notes_on_the_results": {"on_the_method": {"known_error": "In our tests on 35 oxides of early transition metals to which it gave over 4 eV, HSE06's gap was always wider than the measured one, mostly an edge of absorption, by 1.0 eV on average."}}, "run_times": {"this_property": ["HSE06 single point with band energies, 2 runs (30 atoms): 24 s (12 k-points, bands at 1 k-point) and 48 s (18 k-points, bands at 8 k-points) on 16 vCPUs (AMD EPYC).", "HSE06+SOC single point with band energies (30 atoms, 12 k-points, bands at 1 k-point): 88 s on 32 vCPUs (AMD EPYC).", "Together these used 66 vCPU-minutes."]}}